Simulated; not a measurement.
{"formula": "NaLi5Cl6", "space_group": "C2/m", "property": "refractive index and optical absorption", "method": {"name": "r²SCAN by independent particles, moved to HSE06's gap, without excitons, local fields, phonons or spin–orbit coupling", "program": "dft", "known_error": "In our tests on 54 crystals with direct gaps over 1.2 eV, it missed the refractive index measured below the gap by 3% on average, while Abbe numbers were about a quarter too high, and absorption near the edge was often only half the measured."}, "notes": ["The onsets rest on HSE06's gap, which is too narrow in such halides, and leave out excitons, which lower a real edge and so take back part of that error. In our tests on five, that gap lay from 1.5 eV under the measured edge of absorption to 0.3 above it.", "The remaining notes are on the crystal's structure and ground state.", "The gap of a halide in r²SCAN is typically 25 to 35% too narrow, by our tests."], "structure": {"cell": {"a": 6.378, "b": 11.065, "c": 6.368, "beta": 109.44}, "sites": [["Na", "2a", 0, 0, 0], ["Li", "2d", 0, 0.5, 0.5], ["Li", "4g", 0, 0.3322, 0], ["Li", "4h", 0, 0.1683, 0.5], ["Cl", "4i", 0.2588, 0, 0.7383], ["Cl", "8j", 0.241, 0.3267, 0.7458]], "relaxed_in": "r²SCAN", "starting_structure": "a calculated one from the Alexandria database"}, "values": {"refractive_index_at_long_wavelengths": 1.68, "electronic_permittivity": 2.84, "refractive_index_at_589_nm": 1.7, "birefringence_at_long_wavelengths": 0.0, "birefringence_at_589_nm": 0.0, "abbe_number": 51, "onset_of_direct_absorption_at_1_per_μm_eV": 7.46, "onset_above_band_gap_eV": 0.01, "onset_of_direct_absorption_at_10_per_μm_eV": 8.01, "direct_absorption_at_589_nm_per_μm": 0, "efficiency_of_an_ideal_solar_cell_0.5_μm_thick_by_direct_absorption_percent": 0.0}, "ground_state": {"method": "r²SCAN", "program": "dft", "energy_above_hull_meV_per_atom": 11, "magnetic_order": "none"}, "notes_on_the_results": {"notes": ["Every transition is moved up by 0.52 eV, which makes the least direct gap 7.45 eV, as in HSE06. That is also its band gap.", "The transition across r²SCAN's least direct gap, at Γ, is allowed: its Kane energy 2|p|²/m is 10.91 eV, as a mean over polarisations. That is summed over the 3 transitions within about 0.03 eV of the lowest.", "The polarisations' onsets lie close together: their spread, from where one reaches 1 per μm to where all do, is 0.01 eV.", "Up to 14 eV, the mean ε₂, smoothed by 0.1 eV, has peaks of 6.8 at 10.3 eV and 6.6 at 11.9 eV."]}, "run_times": {"this_property": ["HSE06 single point with band energies (12 atoms, 3×3×3 k-mesh, bands at 8 k-points): 16 s on 16 vCPUs (Intel Xeon).", "r²SCAN single point with independent-particle optics (12 atoms, 100 k-points, 82 bands, k·p interpolation between the k-points): 79 s on 4 vCPUs (Intel Xeon).", "r²SCAN single point with independent-particle optics (12 atoms, 100 k-points, 1 k-point for the optics, 32 empty bands): 15 s on 4 vCPUs (Intel Xeon).", "Together these used 11 vCPU-minutes."]}}